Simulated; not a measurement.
{"formula": "Ba3Au4Zn2In2", "space_group": "P-3m1", "property": "Bader charges", "method": {"name": "r²SCAN, with Bader's analysis of the density", "program": "our DFT code", "known_error": "In our tests on over 100 crystals, our DFT code's and VASP's mean charges of an element differed by 0.01 e in the median, and by about 0.3 e at most, in perchlorates, where our DFT code's match a calculation with all the electrons."}, "notes": ["A Bader charge is not an oxidation state: in a salt it's usually smaller, and in an alloy it also counts how the atoms share the space.", "Our own script averages the atoms' charges, and gives any maximum of the density on a bond between two like atoms of a non-metal or metalloid to those atoms.", "Electrons between the atoms, as in an electride, count as an atom's unless the density has a maximum there.", "The values leave out spin–orbit coupling."], "structure": {"cell": {"a": 4.687, "c": 16.503}, "sites": [["Ba", "1a", 0, 0, 0], ["Ba", "2c", 0, 0, 0.2719], ["Au", "2d", "1/3", "2/3", 0.1323], ["Au", "2d", "1/3", "2/3", 0.6037], ["Zn", "2d", "1/3", "2/3", 0.8649], ["In", "2d", "1/3", "2/3", 0.4349]], "relaxed_in": "r²SCAN", "starting_structure": "a calculated one from the Alexandria database"}, "values": {"mean_charges_e": {"Ba": 1.3, "Au": -1.16, "Zn": -0.06, "In": 0.44}, "mean_basin_volumes_Å3": {"Ba": 28.0, "Au": 33.7, "Zn": 22.3, "In": 25.3}}, "ground_state": {"method": "r²SCAN", "program": "our DFT code", "energy_above_hull_meV_per_atom": 88, "magnetic_order": "none"}, "run_times": {"this_property": ["Our DFT code, r²SCAN single point with Bader charges (11 atoms, 324 k-points): 44 s on 4 vCPUs (Intel Xeon)."]}}